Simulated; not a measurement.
{"formula": "Cu2MnGeTe2S2", "space_group": "C2", "property": "lattice thermal conductivity", "of": {"temperature_K": 600}, "method": {"name": "the phonons' Boltzmann equation with three-phonon, four-phonon and isotope scattering but none by spins, and wave-like tunnelling between branches, on forces from r²SCAN", "program": "The DFT code, phono3py 4.13 and FourPhonon 1.3, with our own scripts for the force constants", "known_error": "In our tests near 300 K, some in PBEsol, crystals that were too anharmonic for this method or had imaginary modes came out at 0.3 to 4 times the measured value."}, "notes": ["Te and S are ordered here on sites with like surroundings, over which a real sample may mix them at random. The conductivity is the ordered model's. Scattering by disorder is left out, so the disordered alloy's may be several times lower, above all where it mixes unlike masses.", "Wavevectors q are in the reciprocal axes of the conventional cell.", "The values leave out spin–orbit coupling.", "The remaining notes are on the crystal's structure and ground state.", "r²SCAN can choose the wrong magnetic order, or give one to a crystal that really has none."], "caution": "Some of these results are doubtful; see the notes after them.", "values": {"conductivity_W_per_m_K": null}, "structure": {"cell": {"a": 12.451, "b": 5.735, "c": 5.756, "beta": 116.05}, "sites": [["Cu", "4c", 0.2496, 0, 0.3016], ["Mn", "2a", 0, 0.5437, 0], ["Ge", "2b", 0, 0.9681, 0.5], ["Te", "4c", 0.1365, 0.237, 0.8784], ["S", "4c", 0.1272, 0.7549, 0.3899]], "relaxed_in": "r²SCAN", "starting_structure": "a calculated one from the Open Quantum Materials Database"}, "ground_state": {"method": "r²SCAN", "program": "dft", "energy_above_hull_meV_per_atom": 69, "magnetic_order": "antiferromagnetic"}, "notes_on_the_results": {"notes": ["The conductivity isn't settled, since in displacements as large as thermal motion's at 600 K the cubic forces are 31.1% of the harmonic ones, and we trust force constants of the lattice at rest only up to 30%. Its phonons' widths are on average 6.5% of their frequencies. The fitted force constants give no imaginary phonon.", "The solution itself came to 2.10 W/(m K), as a mean over directions. That and the figures below may be far off, and count as no values. In our tests, crystals that were too anharmonic mostly came out at 0.4 to 0.9 times their measured conductivities, but CuI at 4 times. The force constants were fitted to the forces in 86 randomly displaced supercells, with Born charges found by perturbation theory with PBEsol+U, on the crystal as relaxed in that, with a U of 3.9 eV on Mn.", "By direction, the solution came to 2.12 W/(m K) along a, 2.09 along b and 2.16 along c, and its principal values are 2.01, 2.09 and 2.20. The lowest lies 26° from the normal to b and c.", "The forces are those of the antiferromagnetic state that was calculated, at 0 K. Its spins then have less symmetry than the crystal, so the fit averages the force constants over their domains, and misses the harmonic forces by 0.9%. Heat that the spins carry is left out, and so is their scattering of phonons. That scattering would lower the lattice's part, above all where the spins are disordered. In our test at 300 K, MnF₂, MnO and MnTe, and NiO and Fe₂O₃ with a U, came out at 0.7 to 1.4 times their measured conductivities, but Cr₂O₃ at 3.4 times.", "The heat capacity is 1.77 MJ/(m³ K). In displacements as large as classical thermal motion's, the cubic forces are 31% of the harmonic ones. The strongest bonds set that figure, which says little of a loosely held atom. Over all the modes, most of which carry little heat, the phonons' widths are on average 6.5% of their frequencies, and would be 3.6% without four-phonon scattering. Four-phonon collisions make 23% of the scattering of those that carry the heat.", "Half of the heat is carried by phonons below 32 cm⁻¹, and nine tenths below 57, in a spectrum that reaches 336 and whose widest gap runs from 196 to 225. Half is carried by free paths of over 50 nm, in modes that hold 0.43% of the heat capacity. Half is carried by phonons that are faster than 2.1 km/s, and half by those that live longer than 20 ps. These medians follow whichever modes still carry the heat, so more scattering can raise them.", "By frequency, 28% of the heat is carried below 20 cm⁻¹, and from there, in steps of 10 cm⁻¹, the shares are 20, 20, 18, 5, 2, 2 and 1%, with 4% above 90. By branch, counted from the lowest at each wavevector, the first 6 carry 36, 30, 24, 2, 1 and 1%, and the other 18 together 5%.", "These are the 8 modes with the largest shares of the heat on this mesh of 1,430 wavevectors, each with its number of equivalent wavevectors, its frequency, speed and lifetime, and their joint share: branch 3 at q = (0, 1/13, 0), ×2, 18 cm⁻¹, 4.0 km/s, 82 ps, 3.0%; branch 3 at q = (1/5, 0, 0), ×2, 23 cm⁻¹, 3.9 km/s, 59 ps, 2.8%; branch 1 at q = (0, 0, 1/11), ×2, 12 cm⁻¹, 2.5 km/s, 130 ps, 2.5%; branch 3 at q = (1/5, 1/13, −1/11), ×4, 35 cm⁻¹, 4.3 km/s, 23 ps, 2.1%; branch 1 at q = (1/5, 1/13, 0), ×4, 13 cm⁻¹, 1.9 km/s, 110 ps, 2.1%; branch 3 at q = (1/5, 0, −1/11), ×2, 27 cm⁻¹, 4.2 km/s, 36 ps, 2.0%; branch 3 at q = (1/5, 1/13, 0), ×4, 32 cm⁻¹, 4.1 km/s, 23 ps, 1.9%; branch 2 at q = (0, 1/13, 0), ×2, 12 cm⁻¹, 2.5 km/s, 120 ps, 1.8%. The modes nearest Γ also stand for the longer waves that the mesh misses, so their shares, and those of the lowest frequencies, depend on the mesh. The four-phonon rates are sampled at random, so the lifetime and share of a mode that is scattered mostly that way can be far off.", "It would be 30% higher without four-phonon scattering, the same with one isotope of each element, and 1% lower by relaxation times, which treat every collision as resisting the flow. Tunnelling between modes gives 6% of it, or 0.14 W/(m K), which is left out of the shares of the heat above. Our own correction for the longest sound waves, which phono3py's mesh samples poorly, gives 14% of the conductivity. In grains of 100 nm, whose walls scatter every phonon, it is 1.32 W/(m K), or 63% as much. That includes 0.14 W/(m K) of tunnelling, which was calculated again with the walls' scattering added to the modes' widths. Of the heat in those grains, tunnelling aside, half is carried below 38 cm⁻¹ and nine tenths below 74, and the lowest three branches carry 85%. With tunnelling, the conductivity within such a grain is 1.31 W/(m K) along a, 1.33 along b and 1.39 along c. Tunnelling isn't calculated again for the mean values without four-phonon scattering and with one isotope of each element, but is held at 0.14 W/(m K).", "By the fitted force constants, the lowest optical mode at Γ is 60 cm⁻¹, with 45% of its kinetic energy on Te, 29% on Cu and 18% on Mn; and the lowest mode of the waves that double the cell, at q = (1/2, 1/2, 1/2), is 45 cm⁻¹, with 46% of its kinetic energy on Te and 33% on Cu. A mode can be low because its atoms are heavy, so these shares needn't show which atom is held most loosely.", "At 600 K its phonons are strongly damped. Heat then also shifts their frequencies, which is left out, and can change the value by a third or more.", "A separate calculation of its harmonic spectrum, by frozen waves, found no imaginary mode at its own wavevectors.", "The remaining notes are on the crystal's structure and ground state.", "Without a U, the gap in r²SCAN of a compound with moments on an open d shell can be several times too narrow."]}, "run_times": {"this_property": ["Drawing of randomly displaced supercells: 1 s on 4 vCPUs (Intel Xeon).", "r²SCAN single point, 90 runs (spin-polarised): from 10 s (48 atoms, 6 k-points) to 3.5 min (80 atoms, 12 k-points) on 16 vCPUs, summing to 82 min.", "PBEsol+U single point, 4 runs (16 atoms, spin-polarised): from 14 s (18 k-points, light settings) to 42 s (32 k-points) on 4 vCPUs (Intel Xeon), summing to 1.9 min.", "PBEsol+U single point, 2 runs (16 atoms, spin-polarised): 17 s (144 k-points) and 43 s (126 k-points) on 16 vCPUs.", "PBEsol+U search for the lowest filling of the orbitals, 2 runs (16 atoms, 12 k-points, spin-polarised, light settings): 20 to 29 s each on 4 vCPUs (Intel Xeon).", "PBEsol+U relaxation (16 atoms, 60 k-points, spin-polarised, 6 steps): 55 s on 16 vCPUs (Intel Xeon).", "PBEsol+U single point with band energies, 2 runs (16 atoms, 126 k-points, spin-polarised): 17 s (bands at 22 k-points) and 2.2 min (bands at 226 k-points) on 16 vCPUs.", "PBEsol+U DFPT permittivity and Born charges with their ground state (16 atoms, 126 k-points, further k-points of its own for the field's response, spin-polarised): 6.0 min on 16 vCPUs (AMD EPYC).", "phono3py and FourPhonon, phonon Boltzmann transport with three-phonon scattering and randomly sampled four-phonon processes, after a fit of force constants to given forces (8 atoms, 1,430 three-phonon q-points): 5.8 min on 16 vCPUs (Intel Xeon).", "Together these used 26 vCPU-hours."]}}